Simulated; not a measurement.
{"formula": "SrCaI4", "space_group": "P2/m", "property": "band gap", "method": {"name": "HSE06, without phonons or spin–orbit coupling, but for the values that name the coupling", "program": "dft"}, "notes": ["The change that spin–orbit coupling makes to the gap is from HSE06 made self-consistent with it.", "Coordinates of k are in the reciprocal axes of the conventional cell."], "caution": "The crystal's structure or ground state is in some doubt; see the notes after the results.", "values": {"band_gap_eV": 4.51, "gap_type": "indirect", "valence_top_at": "Γ", "conduction_bottom_at": "zone-boundary point k = (0, 0.5, 0.5)", "least_direct_gap_eV": 4.55, "least_direct_gap_at": "Γ", "band_gap_with_spin_orbit_eV": 4.22, "least_direct_gap_with_spin_orbit_eV": 4.26}, "structure": {"cell": {"a": 6.973, "b": 4.594, "c": 7.998, "beta": 90.2}, "sites": [["Sr", "1a", 0, 0, 0], ["Ca", "1f", 0, 0.5, 0.5], ["I", "2m", 0.2524, 0, 0.345], ["I", "2n", 0.261, 0.5, 0.8212]], "relaxed_in": "r²SCAN+rVV10", "starting_structure": "a calculated one from the Materials Project"}, "ground_state": {"method": "r²SCAN+rVV10", "program": "dft", "energy_above_hull_meV_per_atom": 11, "band_gap_eV": 3.9, "band_gap_with_spin_orbit_eV": 3.64, "magnetic_order": "none"}, "notes_on_the_results": {"notes": ["The remaining notes are on the crystal's structure and ground state.", "Learned potentials relaxed some other structures of this formula and put them higher, and DFT didn't calculate them, so one may still be lower."], "on_the_method": {"known_error": "In our tests on ten ionic halides to which it gave 4 to 6 eV, HSE06 was 1.1 to 2.6 eV narrower than the measured band gap."}}, "run_times": {"this_property": ["HSE06 single point with band energies (6 atoms, 24 k-points, bands at 2 k-points): 10 s on 16 vCPUs (Intel Xeon 6975P-C).", "HSE06 single point (6 atoms, 18 k-points): 4 s on 16 vCPUs (AMD EPYC).", "HSE06+SOC single point (6 atoms, 18 k-points): 23 s on 16 vCPUs (AMD EPYC 9R45).", "Together these used 9.9 vCPU-minutes."]}}